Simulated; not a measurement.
{"formula": "SrGe2P2", "space_group": "P4_2mc", "property": "point defect", "of": {"defect": "S on P's site"}, "method": {"name": "DD-RSH-CAM supercell at one k-point, with the atoms held where r²SCAN left them after a search in PBEsol, and corrected for its size", "program": "VASP 6.6.1, with our DFT code for the band gap and the permittivities, and pydefect 0.10.1 for the correction", "known_error": "Seventeen donors' levels were 0.19 eV from measured ones on average, but the six deeper than 0.1 eV were 0.4 off and the worst 1.7."}, "notes": ["Charges from +3 to −1 were calculated, in a supercell of 60 atoms whose images lie 10.7 Å apart. There, at one mean-value k-point, away from Γ, VASP relaxed 15 defect structures with PBEsol, and then, with r²SCAN, the best at each charge that the defect held. A relaxation stops, often at its first step in the second functional, once it is predicted to gain under 4 meV more in the first or 8 meV in the second, and that gain is counted. One that runs out of steps may have up to 50 meV left. The size correction (after Kumagai and Oba) uses a static permittivity of 17 to 21 by axis.", "Only the nearest neighbours are listed, so longer bonds may be left out."], "caution": "Some of these results are doubtful; see the notes after them.", "values": {"host_band_gap_eV": 1.13}, "structure": {"cell": {"a": 7.532, "c": 8.321}, "sites": [["Sr", "2a", 0, 0, 0], ["Sr", "2c", 0, 0.5, 0.0297], ["Ge", "4e", 0.1655, 0.5, 0.6195], ["Ge", "4e", 0.3301, 0.5, 0.3674], ["P", "8f", 0.2302, 0.2433, 0.7603]], "relaxed_in": "r²SCAN", "starting_structure": "a guess, made by putting other elements into another crystal's structure, and relaxing or resizing it with learned potentials"}, "ground_state": {"method": "r²SCAN", "program": "our DFT code", "energy_above_hull_meV_per_atom": 21, "magnetic_order": "none"}, "notes_on_the_results": {"notes": ["VASP then ran DD-RSH-CAM on three of the defect's structures and on the perfect cell, with the atoms held. Those are the states that were stable in r²SCAN or might become so, and the hybrid hasn't tested any other charge. The valence-band top is the perfect cell's highest level, moved by r²SCAN's step from its k-point to the true top, and the gap of 1.1 eV is DD-RSH-CAM's by our DFT code. DD-RSH-CAM's share of exact exchange falls from 100% at short range to 10% at long range, which is the inverse of the crystal's electronic permittivity, and is half way between at 0.4 Å.", "A carrier is widely spread in the hybrid. In so small a cell its exchange with itself and the size correction then make its level too deep, so that isn't settled.", "A charge of −1 isn't counted, since its last carriers are probably the band's own, which only so small a cell holds near the defect.", "As the Fermi level rises through the gap, the defect's charge seems to go from +1 to −1. (+1/−1) isn't settled, and came out 1.10 eV above the valence-band top and 0.03 eV below the conduction-band bottom. It takes more than one electron at once, but there the charge 0 lies 0.02 eV higher by a hydrogen-like estimate, so near that a negative U isn't shown.", "Counting from the valence-band top, the study from r²SCAN's energies, in HSE06's gap of 1.1 eV, has (+1/0) shallow, about 0.013 eV from the conduction-band bottom by a hydrogen-like model.", "At a charge of +1, it has 2 Ge at 2.34 Å, where P had 2 Ge at 2.31 Å. At a charge of −1, it has 2 Ge at 2.33 to 2.58 Å, where P had 2 Ge at 2.31 Å, and lies 0.3 Å off the site.", "In DD-RSH-CAM some of the charge is in a band at a charge of 0, so that state is left out.", "At a charge of −1 a carrier has a wide orbital, which in so small a cell gains up to 0.16 eV too much by exchange with itself, so it may be bound that much less.", "At a charge of −1 the extra electrons spread widely from each of the search's usual starting structures that settled in PBEsol, whose conduction band lies too low. So three distorted starting structures were relaxed again at a k-point where that band lies 0.37 eV higher. The lowest structure that kept those electrons localised wasn't the best at that charge back at the usual k-point. A DX centre isn't ruled out.", "These further numbers aren't settled. A state at a charge of 0 isn't counted, since some of the charge is in a band. If it is counted, then by DD-RSH-CAM's own states, at +1, 0 and −1, (+1/0) lies 0.10 eV below the conduction-band bottom. The energy of so spread an electron depends on the cell. At its one k-point, the perfect crystal's lowest empty level lies 0.16 eV above the conduction-band bottom, and the electron gains up to 0.16 eV by exchange with itself.", "The remaining notes are on the crystal's structure and ground state.", "At its size, the gap in r²SCAN is typically 20 to 40% too narrow, by our tests, and can be under half the real one."]}, "run_times": {"this_property": ["Our DFT code, r²SCAN DFPT permittivity and Born charges with their ground state (20 atoms, 48 k-points, 6×6×6 k-mesh for the density and further k-points of its own for the field's response): 3.2 min on 16 vCPUs (Intel Xeon).", "Our DFT code, RPA@r²SCAN dielectric matrix at one q-point with its ground state (20 atoms, 1 k-point, 1,969 empty bands, 150 eV screening cutoff): 72 s on 16 vCPUs (Intel Xeon).", "Our DFT code, DD-RSH-CAM single point (20 atoms, 32 k-points): 3.2 min on 16 vCPUs (Intel Xeon).", "Our DFT code, DD-RSH-CAM's screened stand-in single point with band energies (20 atoms, 32 k-points, bands at 2 k-points): 4.6 min on 16 vCPUs (Intel Xeon).", "Our DFT code, r²SCAN single point (20 atoms, 3×3×3 k-mesh): 15 s on 4 vCPUs (AMD EPYC).", "Our DFT code, HSE06 single point with band energies (20 atoms, 32 k-points, bands at 2 k-points): 2.7 min on 16 vCPUs (AMD EPYC).", "Our DFT code, r²SCAN single point with band energies (20 atoms, 54 k-points, bands at 4 k-points): 21 s on 4 vCPUs (AMD EPYC).", "Our DFT code, r²SCAN DFPT Γ-point phonons, permittivity and Born charges with their ground state (20 atoms, 48 k-points, 6×6×6 k-mesh for the density and further k-points of its own for the field's response): 3.0 min on 16 vCPUs (Intel Xeon).", "pydefect, finite-size charge corrections, 17 runs: 2 to 3 s each on 4 vCPUs, summing to 46 s.", "Its runs, timed or not, include those on the perfect crystal, and the semilocal search for the defect's structures."]}}